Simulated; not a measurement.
{"series": "Core levels after adsorption of SiMe3Cl on bare Cu", "what_changes": "the face", "about": "These values are gathered from the members' own records, and the series may have further members that aren't given here. A pair of members is compared in the methods that have both. The methods disagree on it if two put it in opposite orders, each by more than any stated margin, and it's otherwise too close to tell if one is within that margin. Signs are counted likewise. A percentage is null where the mean size is within the margin. Agreement between methods doesn't show that they're right.", "quantities": [{"quantity": "Si 2p3/2 binding energy from the Fermi level, in eV", "methods_and_checks": ["Plane-wave PAW DFT in VASP 6.6.1, as the difference of total energies with and without a core hole, corrected on a surface for the hole's periodic images. Each functional takes the same structure, which r²SCAN+rVV10 in our DFT code relaxed, mostly from a learned potential's proposal. Each element's binding energies are tied to one measured line, so the functionals' agreement on their size shows little, and it's their changes between members that test them. The runs have a frozen core, and on our test molecules r²SCAN's 2p shifts of Al, Si, P and S were on average 6 to 7% larger than all-electron PySCF's, by up to 0.6 eV, and some metals' were off by as large a share or more. A small shift whose initial- and final-state parts nearly cancel can be off by a larger one. A member with unlike atoms of an element gives the sort that its note names. Unless the quantity names an element, that atom can be of another element from one member to the next, as the one that binds comes first. Outside metals each face has its own zero, its vacuum level, so a change of binding energy between faces includes that of their potentials, and spectra wouldn't show it as it stands. Members can differ in their site and coverage, and their own records have the known errors."], "members": [{"member": "bare Cu(111)", "note": "2p3/2 of Si in SiMe3Cl, bonded to 3 C and Cl; its own record has a doubt; its sort is unchecked against measurements. With a hole in every cell the work function is under 2 eV, so the species probably draws too many electrons.", "r²SCAN": 101.48, "RPBE": 101.42, "PBEsol": 101.31}, {"member": "bare Cu(100)", "note": "2p3/2 of Si in SiMe3Cl, bonded to 3 C and Cl; its own record has a doubt; its sort is unchecked against measurements. With a hole in every cell the work function is under 2 eV, so the species probably draws too many electrons.", "r²SCAN": 101.63, "RPBE": 101.54, "PBEsol": 101.45}], "agreement": {"margin": 0.1, "all methods": {"on_each_member's_sign": {"agree": 2, "disagree": 0}, "on_each_pair's_order": {"agree": 1, "disagree": 0}}, "RPBE against r²SCAN": {"on_each_member's_sign": {"agree": 2, "disagree": 0}, "on_each_pair's_order": {"agree": 1, "disagree": 0}, "mean_difference": -0.075, "mean_absolute_difference_as_percent_of_the_mean_size": 0.1, "mean_absolute_difference_in_changes_between_members_as_percent_of_their_mean_size": 20.0}, "PBEsol against r²SCAN": {"on_each_member's_sign": {"agree": 2, "disagree": 0}, "on_each_pair's_order": {"agree": 1, "disagree": 0}, "mean_difference": -0.175, "mean_absolute_difference_as_percent_of_the_mean_size": 0.2, "mean_absolute_difference_in_changes_between_members_as_percent_of_their_mean_size": 6.7}}}, {"quantity": "shift from free SiMe3Cl's Si bonded to 3 C and Cl, in eV", "methods_and_checks": ["Plane-wave PAW DFT in VASP 6.6.1, as the difference of total energies with and without a core hole, corrected on a surface for the hole's periodic images. Each functional takes the same structure, which r²SCAN+rVV10 in our DFT code relaxed, mostly from a learned potential's proposal. Each element's binding energies are tied to one measured line, so the functionals' agreement on their size shows little, and it's their changes between members that test them. The runs have a frozen core, and on our test molecules r²SCAN's 2p shifts of Al, Si, P and S were on average 6 to 7% larger than all-electron PySCF's, by up to 0.6 eV, and some metals' were off by as large a share or more. A small shift whose initial- and final-state parts nearly cancel can be off by a larger one. A member with unlike atoms of an element gives the sort that its note names. Unless the quantity names an element, that atom can be of another element from one member to the next, as the one that binds comes first. Outside metals each face has its own zero, its vacuum level, so a change of binding energy between faces includes that of their potentials, and spectra wouldn't show it as it stands. Members can differ in their site and coverage, and their own records have the known errors."], "members": [{"member": "bare Cu(111)", "note": "2p3/2 of Si in SiMe3Cl, bonded to 3 C and Cl; counted from free SiMe3Cl's Si bonded to 3 C and Cl; its own record has a doubt; its sort is unchecked against measurements. With a hole in every cell the work function is under 2 eV, so the species probably draws too many electrons.", "r²SCAN": -0.58, "RPBE": -0.78, "PBEsol": -0.66}, {"member": "bare Cu(100)", "note": "2p3/2 of Si in SiMe3Cl, bonded to 3 C and Cl; counted from free SiMe3Cl's Si bonded to 3 C and Cl; its own record has a doubt; its sort is unchecked against measurements. With a hole in every cell the work function is under 2 eV, so the species probably draws too many electrons.", "r²SCAN": -0.69, "RPBE": -0.89, "PBEsol": -0.77}], "agreement": {"margin": 0.1, "all methods": {"on_each_member's_sign": {"agree": 2, "disagree": 0}, "on_each_pair's_order": {"agree": 1, "disagree": 0}}, "RPBE against r²SCAN": {"on_each_member's_sign": {"agree": 2, "disagree": 0}, "on_each_pair's_order": {"agree": 1, "disagree": 0}, "mean_difference": -0.2, "mean_absolute_difference_as_percent_of_the_mean_size": 31.5, "mean_absolute_difference_in_changes_between_members_as_percent_of_their_mean_size": 0.0}, "PBEsol against r²SCAN": {"on_each_member's_sign": {"agree": 2, "disagree": 0}, "on_each_pair's_order": {"agree": 1, "disagree": 0}, "mean_difference": -0.08, "mean_absolute_difference_as_percent_of_the_mean_size": 12.6, "mean_absolute_difference_in_changes_between_members_as_percent_of_their_mean_size": 0.0}}}, {"quantity": "Cl 2p3/2 binding energy from the Fermi level, in eV", "methods_and_checks": ["Plane-wave PAW DFT in VASP 6.6.1, as the difference of total energies with and without a core hole, corrected on a surface for the hole's periodic images. Each functional takes the same structure, which r²SCAN+rVV10 in our DFT code relaxed, mostly from a learned potential's proposal. Each element's binding energies are tied to one measured line, so the functionals' agreement on their size shows little, and it's their changes between members that test them. The runs have a frozen core, and on our test molecules r²SCAN's 2p shifts of Al, Si, P and S were on average 6 to 7% larger than all-electron PySCF's, by up to 0.6 eV, and some metals' were off by as large a share or more. A small shift whose initial- and final-state parts nearly cancel can be off by a larger one. A member with unlike atoms of an element gives the sort that its note names. Unless the quantity names an element, that atom can be of another element from one member to the next, as the one that binds comes first. Outside metals each face has its own zero, its vacuum level, so a change of binding energy between faces includes that of their potentials, and spectra wouldn't show it as it stands. Members can differ in their site and coverage, and their own records have the known errors."], "members": [{"member": "bare Cu(111)", "note": "2p3/2 of Cl in SiMe3Cl, bonded to Si, and to Cu of the surface; its own record has a doubt; its sort is unchecked against measurements. With a hole in every cell the work function is under 2 eV, so the species probably draws too many electrons.", "r²SCAN": 199.69, "RPBE": 199.69, "PBEsol": 199.58}, {"member": "bare Cu(100)", "note": "2p3/2 of Cl in SiMe3Cl, bonded to Si, and to Cu of the surface; its sort is unchecked against measurements", "r²SCAN": 199.94, "RPBE": 199.92, "PBEsol": 199.8}], "agreement": {"margin": 0.1, "all methods": {"on_each_member's_sign": {"agree": 2, "disagree": 0}, "on_each_pair's_order": {"agree": 1, "disagree": 0}}, "RPBE against r²SCAN": {"on_each_member's_sign": {"agree": 2, "disagree": 0}, "on_each_pair's_order": {"agree": 1, "disagree": 0}, "mean_difference": -0.01, "mean_absolute_difference_as_percent_of_the_mean_size": 0.0, "mean_absolute_difference_in_changes_between_members_as_percent_of_their_mean_size": 8.0}, "PBEsol against r²SCAN": {"on_each_member's_sign": {"agree": 2, "disagree": 0}, "on_each_pair's_order": {"agree": 1, "disagree": 0}, "mean_difference": -0.125, "mean_absolute_difference_as_percent_of_the_mean_size": 0.1, "mean_absolute_difference_in_changes_between_members_as_percent_of_their_mean_size": 12.0}}}, {"quantity": "shift from free SiMe3Cl's Cl bonded to Si, in eV", "methods_and_checks": ["Plane-wave PAW DFT in VASP 6.6.1, as the difference of total energies with and without a core hole, corrected on a surface for the hole's periodic images. Each functional takes the same structure, which r²SCAN+rVV10 in our DFT code relaxed, mostly from a learned potential's proposal. Each element's binding energies are tied to one measured line, so the functionals' agreement on their size shows little, and it's their changes between members that test them. The runs have a frozen core, and on our test molecules r²SCAN's 2p shifts of Al, Si, P and S were on average 6 to 7% larger than all-electron PySCF's, by up to 0.6 eV, and some metals' were off by as large a share or more. A small shift whose initial- and final-state parts nearly cancel can be off by a larger one. A member with unlike atoms of an element gives the sort that its note names. Unless the quantity names an element, that atom can be of another element from one member to the next, as the one that binds comes first. Outside metals each face has its own zero, its vacuum level, so a change of binding energy between faces includes that of their potentials, and spectra wouldn't show it as it stands. Members can differ in their site and coverage, and their own records have the known errors."], "members": [{"member": "bare Cu(111)", "note": "2p3/2 of Cl in SiMe3Cl, bonded to Si, and to Cu of the surface; counted from free SiMe3Cl's Cl bonded to Si; its own record has a doubt; its sort is unchecked against measurements. With a hole in every cell the work function is under 2 eV, so the species probably draws too many electrons.", "r²SCAN": -0.78, "RPBE": -0.95, "PBEsol": -0.82}, {"member": "bare Cu(100)", "note": "2p3/2 of Cl in SiMe3Cl, bonded to Si, and to Cu of the surface; counted from free SiMe3Cl's Cl bonded to Si; its sort is unchecked against measurements", "r²SCAN": -0.8, "RPBE": -0.97, "PBEsol": -0.84}], "agreement": {"margin": 0.1, "all methods": {"on_each_member's_sign": {"agree": 2, "disagree": 0}, "on_each_pair's_order": {"agree": 0, "disagree": 0, "too_close_to_tell": 1}}, "RPBE against r²SCAN": {"on_each_member's_sign": {"agree": 2, "disagree": 0}, "on_each_pair's_order": {"agree": 0, "disagree": 0, "too_close_to_tell": 1}, "mean_difference": -0.17, "mean_absolute_difference_as_percent_of_the_mean_size": 21.5, "mean_absolute_difference_in_changes_between_members_as_percent_of_their_mean_size": null}, "PBEsol against r²SCAN": {"on_each_member's_sign": {"agree": 2, "disagree": 0}, "on_each_pair's_order": {"agree": 0, "disagree": 0, "too_close_to_tell": 1}, "mean_difference": -0.04, "mean_absolute_difference_as_percent_of_the_mean_size": 5.1, "mean_absolute_difference_in_changes_between_members_as_percent_of_their_mean_size": null}}}, {"quantity": "C 1s binding energy from the Fermi level, in eV", "methods_and_checks": ["Plane-wave PAW DFT in VASP 6.6.1, as the difference of total energies with and without a core hole, corrected on a surface for the hole's periodic images. Each functional takes the same structure, which r²SCAN+rVV10 in our DFT code relaxed, mostly from a learned potential's proposal. Each element's binding energies are tied to one measured line, so the functionals' agreement on their size shows little, and it's their changes between members that test them. The runs have a frozen core, and on our test molecules r²SCAN's 2p shifts of Al, Si, P and S were on average 6 to 7% larger than all-electron PySCF's, by up to 0.6 eV, and some metals' were off by as large a share or more. A small shift whose initial- and final-state parts nearly cancel can be off by a larger one. A member with unlike atoms of an element gives the sort that its note names. Unless the quantity names an element, that atom can be of another element from one member to the next, as the one that binds comes first. Outside metals each face has its own zero, its vacuum level, so a change of binding energy between faces includes that of their potentials, and spectra wouldn't show it as it stands. Members can differ in their site and coverage, and their own records have the known errors."], "members": [{"member": "bare Cu(111)", "note": "1s of C in SiMe3Cl, bonded to 3 H and Si; its own record has a doubt; its sort is unchecked against measurements. With a hole in every cell the work function is under 2 eV, so the species probably draws too many electrons.", "r²SCAN": 284.39, "RPBE": 284.45, "PBEsol": 284.32}, {"member": "bare Cu(100)", "note": "1s of C in SiMe3Cl, bonded to 3 H and Si; its own record has a doubt; its sort is unchecked against measurements. With a hole in every cell the work function is under 2 eV, so the species probably draws too many electrons.", "r²SCAN": 284.58, "RPBE": 284.61, "PBEsol": 284.49}], "agreement": {"margin": 0.1, "all methods": {"on_each_member's_sign": {"agree": 2, "disagree": 0}, "on_each_pair's_order": {"agree": 1, "disagree": 0}}, "RPBE against r²SCAN": {"on_each_member's_sign": {"agree": 2, "disagree": 0}, "on_each_pair's_order": {"agree": 1, "disagree": 0}, "mean_difference": 0.045, "mean_absolute_difference_as_percent_of_the_mean_size": 0.0, "mean_absolute_difference_in_changes_between_members_as_percent_of_their_mean_size": 15.8}, "PBEsol against r²SCAN": {"on_each_member's_sign": {"agree": 2, "disagree": 0}, "on_each_pair's_order": {"agree": 1, "disagree": 0}, "mean_difference": -0.08, "mean_absolute_difference_as_percent_of_the_mean_size": 0.0, "mean_absolute_difference_in_changes_between_members_as_percent_of_their_mean_size": 10.5}}}, {"quantity": "shift from free SiMe3Cl's C bonded to 3 H and Si, in eV", "methods_and_checks": ["Plane-wave PAW DFT in VASP 6.6.1, as the difference of total energies with and without a core hole, corrected on a surface for the hole's periodic images. Each functional takes the same structure, which r²SCAN+rVV10 in our DFT code relaxed, mostly from a learned potential's proposal. Each element's binding energies are tied to one measured line, so the functionals' agreement on their size shows little, and it's their changes between members that test them. The runs have a frozen core, and on our test molecules r²SCAN's 2p shifts of Al, Si, P and S were on average 6 to 7% larger than all-electron PySCF's, by up to 0.6 eV, and some metals' were off by as large a share or more. A small shift whose initial- and final-state parts nearly cancel can be off by a larger one. A member with unlike atoms of an element gives the sort that its note names. Unless the quantity names an element, that atom can be of another element from one member to the next, as the one that binds comes first. Outside metals each face has its own zero, its vacuum level, so a change of binding energy between faces includes that of their potentials, and spectra wouldn't show it as it stands. Members can differ in their site and coverage, and their own records have the known errors."], "members": [{"member": "bare Cu(111)", "note": "1s of C in SiMe3Cl, bonded to 3 H and Si; counted from free SiMe3Cl's C bonded to 3 H and Si; its own record has a doubt; its sort is unchecked against measurements. With a hole in every cell the work function is under 2 eV, so the species probably draws too many electrons.", "r²SCAN": -0.9, "RPBE": -1.05, "PBEsol": -0.95}, {"member": "bare Cu(100)", "note": "1s of C in SiMe3Cl, bonded to 3 H and Si; counted from free SiMe3Cl's C bonded to 3 H and Si; its own record has a doubt; its sort is unchecked against measurements. With a hole in every cell the work function is under 2 eV, so the species probably draws too many electrons.", "r²SCAN": -0.98, "RPBE": -1.12, "PBEsol": -1.03}], "agreement": {"margin": 0.1, "all methods": {"on_each_member's_sign": {"agree": 2, "disagree": 0}, "on_each_pair's_order": {"agree": 0, "disagree": 0, "too_close_to_tell": 1}}, "RPBE against r²SCAN": {"on_each_member's_sign": {"agree": 2, "disagree": 0}, "on_each_pair's_order": {"agree": 0, "disagree": 0, "too_close_to_tell": 1}, "mean_difference": -0.145, "mean_absolute_difference_as_percent_of_the_mean_size": 15.4, "mean_absolute_difference_in_changes_between_members_as_percent_of_their_mean_size": null}, "PBEsol against r²SCAN": {"on_each_member's_sign": {"agree": 2, "disagree": 0}, "on_each_pair's_order": {"agree": 0, "disagree": 0, "too_close_to_tell": 1}, "mean_difference": -0.05, "mean_absolute_difference_as_percent_of_the_mean_size": 5.3, "mean_absolute_difference_in_changes_between_members_as_percent_of_their_mean_size": null}}}, {"quantity": "shift from the substrate's own line, of a surface atom that the species has changed, in eV", "methods_and_checks": ["Plane-wave PAW DFT in VASP 6.6.1, as the difference of total energies with and without a core hole, corrected on a surface for the hole's periodic images. Each functional takes the same structure, which r²SCAN+rVV10 in our DFT code relaxed, mostly from a learned potential's proposal. Each element's binding energies are tied to one measured line, so the functionals' agreement on their size shows little, and it's their changes between members that test them. The runs have a frozen core, and on our test molecules r²SCAN's 2p shifts of Al, Si, P and S were on average 6 to 7% larger than all-electron PySCF's, by up to 0.6 eV, and some metals' were off by as large a share or more. A small shift whose initial- and final-state parts nearly cancel can be off by a larger one. A member with unlike atoms of an element gives the sort that its note names. Unless the quantity names an element, that atom can be of another element from one member to the next, as the one that binds comes first. Outside metals each face has its own zero, its vacuum level, so a change of binding energy between faces includes that of their potentials, and spectra wouldn't show it as it stands. Members can differ in their site and coverage, and their own records have the known errors."], "members": [{"member": "bare Cu(111)", "note": "2p3/2 of surface Cu bonded to 9 Cu, and to Cl of the species; its sort is unchecked against measurements", "r²SCAN": -0.25, "RPBE": -0.27, "PBEsol": -0.27}, {"member": "bare Cu(100)", "note": "2p3/2 of surface Cu bonded to 8 Cu, and to Cl of the species; its sort is unchecked against measurements", "r²SCAN": -0.31, "RPBE": -0.33, "PBEsol": -0.34}], "agreement": {"margin": 0.1, "all methods": {"on_each_member's_sign": {"agree": 2, "disagree": 0}, "on_each_pair's_order": {"agree": 0, "disagree": 0, "too_close_to_tell": 1}}, "RPBE against r²SCAN": {"on_each_member's_sign": {"agree": 2, "disagree": 0}, "on_each_pair's_order": {"agree": 0, "disagree": 0, "too_close_to_tell": 1}, "mean_difference": -0.02, "mean_absolute_difference_as_percent_of_the_mean_size": 7.1, "mean_absolute_difference_in_changes_between_members_as_percent_of_their_mean_size": null}, "PBEsol against r²SCAN": {"on_each_member's_sign": {"agree": 2, "disagree": 0}, "on_each_pair's_order": {"agree": 0, "disagree": 0, "too_close_to_tell": 1}, "mean_difference": -0.025, "mean_absolute_difference_as_percent_of_the_mean_size": 8.9, "mean_absolute_difference_in_changes_between_members_as_percent_of_their_mean_size": null}}}]}